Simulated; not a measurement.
{"formula": "Y2MnNi2", "space_group": "Immm", "property": "orbital make-up of the electronic states", "method": {"name": "r²SCAN, with Löwdin's projections of the states", "program": "our DFT code", "known_error": "In our tests on 61 crystals, our DFT code and VASP agreed within 0.05 eV on a centre and 1 point on a share nine times in ten, but another choice of orbitals often changes a share by 10 to 60% of itself, and typically moves a centre by 0.1 eV, or by 0.3 for an early metal's d and 0.7 for a metal's p."}, "notes": ["Our DFT code projects the states on free atoms' orbitals, made orthogonal by Löwdin's method, and our own script averages over energy, so counts and shares are approximate.", "A shell's centre is the mean energy of the middle 80% of its filled states, over all its element's atoms, and its marks are the means around their 10% and 90% points. Its count includes its share of the bonds, so a formally empty shell has one too.", "Energies are from the Fermi level, and states are counted down to −12 eV, or −17 for Y 4d. A shell may have gaps between its marks, so its centre is a mean and needn't be a level. Weight in a distant band can pull a mark far out, and the centre too.", "Densities of states are of both spins, and are converged to about 5%, except beside narrow peaks and in dips. Those at the Fermi level are averaged over about 0.1 eV, so beside a steep edge they take in its tail.", "The rest of the states lies in shells that aren't named, such as most elements' outer s, or in no orbital, as between the atoms. Most metals' empty p shells aren't projected on, so their neighbours' counts and shares take in part of that weight.", "The d shell of Y is wide enough to take in part of the neighbours' states, so its weight in the filled states and at the Fermi level can be too high.", "The remaining notes are on the crystal's structure and ground state.", "r²SCAN can give a metal moments that are too large, or that the real one lacks, and can choose the wrong order."], "caution": "The crystal's structure or ground state is in some doubt; see the notes after the results.", "structure": {"cell": {"a": 4.141, "b": 5.454, "c": 8.345}, "sites": [["Y", "4i", 0, 0, 0.2974], ["Mn", "2b", 0, 0.5, 0.5], ["Ni", "4g", 0, 0.2675, 0]], "relaxed_in": "r²SCAN", "starting_structure": "a calculated one from the Alexandria database"}, "values": {"filled_shells": {"Y 4d": {"electrons_per_atom": 2.2, "centre_eV": -2.06, "lower_mark_eV": -4.0, "upper_mark_eV": -0.3}, "Mn 3d": {"electrons_per_atom": 5.5, "centre_eV": -3.08, "lower_mark_eV": -3.9, "upper_mark_eV": -1.3}, "Ni 3d": {"electrons_per_atom": 8.9, "centre_eV": -2.07, "lower_mark_eV": -3.0, "upper_mark_eV": -1.3}}, "states_at_the_fermi_level_per_eV_per_atom": 0.78, "mean_states_per_eV_per_atom_in_ranges_from_the_fermi_level": {"−1.5 to 0 eV": 0.87, "−0.3 to 0 eV": 0.76, "0 to 0.3 eV": 0.77, "0 to 1.5 eV": 1.0}, "shares_at_the_fermi_level_percent": {"Y 4d": 48, "Ni 3d": 17, "Mn 3d": 13, "the rest": 22}, "states_at_the_fermi_level_per_eV_per_atom_of_its_element": {"Y 4d": 0.93, "Mn 3d": 0.51, "Ni 3d": 0.33}}, "ground_state": {"method": "r²SCAN", "program": "our DFT code", "energy_above_hull_meV_per_atom": 8, "magnetic_order": "antiferromagnetic"}, "notes_on_the_results": {"notes": ["Within 1.5 eV of the Fermi level the density of states, per eV and atom and averaged over about 0.1 eV, is highest (2.03) at −1.40 eV. It stays above half of that from −2.93 to −1.23 eV, which reaches beyond those 1.5 eV. Within 1.5 eV of the Fermi level it is lowest (0.53) at −0.55 eV.", "The remaining notes are on the crystal's structure and ground state.", "In its magnetic order, a distortion strains the crystal by up to 1.9% and shifts atoms by up to 0.01 Å, which is averaged out in the structure that is given."]}, "run_times": {"this_property": ["Our DFT code, r²SCAN single point with density of states (10 atoms, 10×10×10 k-mesh, 18×18×18 k-mesh for the density of states, spin-polarised): 2.6 min on 16 vCPUs (AMD EPYC)."]}}